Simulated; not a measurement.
{"formula": "Mn2PtSe6", "space_group": "C2/m", "property": "one free layer's structure and bands, and the energy to peel it off the crystal", "method": {"name": "r²SCAN+rVV10, with HSE06 for the gap that is marked so", "program": "dft", "known_error": "Layers with moments or a Hubbard U are all but untested against measurement, and in our tests of r²SCAN+rVV10 on others its exfoliation energies lay within the wide scatter of measurements for three crystals and 35% under the one measurement for a fourth, the gaps of 11 monolayers were on average a fifth narrower than tunnelling spectra give on a substrate (which itself narrows them), and the ionisation energies of three dichalcogenides were within 0.15 eV of the usual values on a substrate, so that with the narrow gaps their affinities came out 0.4 to 0.6 eV too large, while wide-gap BN's ionisation energy was 1.5 eV too small. Those tests were all without HSE06."}, "notes": ["Those differ slightly, which adds to the error of any difference between the runs, and can by itself fail a check.", "The gap is called direct or indirect in the zone of the layer's magnetic cell.", "X lies along the layer's a, and Y along its b.", "The layer's other figures leave out spin–orbit coupling.", "The free layer keeps the order of spins that it has within the crystal, and no other was tried.", "The shortest contact between the crystal's layers is Se–Se.", "The layer was relaxed with about 14 Å of vacuum between its images, keeping its symmetry, and wasn't tested for distortions or unstable vibrations. Its cell is converged to about 0.3% by its stress, with any steps made between relaxations in fixed cells.", "The space group and the ground state are the bulk crystal's, as are the sizes of the errors in the later notes, though their warnings about the method hold for the layer too.", "The remaining notes are on the crystal's structure and ground state.", "The ground state's band edges weren't searched for again with spin–orbit coupling, so its gap with that may be too wide. The ground state's two gaps alone don't show whether spin–orbit coupling has inverted the bands.", "r²SCAN+rVV10 can choose the wrong magnetic order, or give one to a crystal that really has none."], "caution": "Some of these results are doubtful; see the notes after them.", "values": {"exfoliation_energy_meV_per_Å2": 19.5, "exfoliation_energy_meV_per_atom": 73, "exfoliation_energy_from_a_better_stacking_meV_per_Å2": 20.1, "layer_band_gap_eV": 0.53, "layer_gap_is_direct": false, "layer_least_direct_gap_eV": 0.79, "layer_valence_top_at": "Γ", "layer_conduction_bottom_at": "a point 0.5 of the way from Γ to X", "layer_band_gap_hse06_eV": 0.64, "layer_band_gap_with_spin_orbit_eV": 0.38, "layer_ionisation_energy_eV": 5.48, "layer_electron_affinity_eV": 4.95, "layer_magnetic_order": "antiferromagnetic", "layer_thickness_between_outermost_nuclei_Å": 2.78, "layer_strain_when_freed_percent": -0.2, "layer_spacing_in_the_crystal_Å": 5.93, "shortest_contact_between_layers_Å": 3.75}, "structure": {"free_layer": {"layer_group_in_its_standard_setting": "c2/m11", "cell": {"a": 3.593, "b": 18.546, "gamma": 90.0}, "columns": ["element", "x", "y", "height_Å", "moment_within_its_sphere_μB"], "atoms": [["Mn", 0.0, 0.8321, -0.012, 3.23], ["Mn", 0.5, 0.3321, -0.012, -3.23], ["Mn", 0.0, 0.1679, 0.012, -3.23], ["Mn", 0.5, 0.6679, 0.012, 3.23], ["Pt", 0.0, 0.5, 0.0, 0.0], ["Pt", 0.5, 0.0, 0.0, 0.0], ["Se", 0.0, 0.3874, -1.39, 0.12], ["Se", 0.5, 0.8874, -1.39, -0.12], ["Se", 0.0, 0.7213, -1.389, -0.14], ["Se", 0.5, 0.2213, -1.389, 0.14], ["Se", 0.0, 0.0572, -1.374, 0.08], ["Se", 0.5, 0.5572, -1.374, -0.08], ["Se", 0.0, 0.9428, 1.374, -0.08], ["Se", 0.5, 0.4428, 1.374, 0.08], ["Se", 0.0, 0.2787, 1.389, 0.14], ["Se", 0.5, 0.7787, 1.389, -0.14], ["Se", 0.0, 0.6126, 1.39, -0.12], ["Se", 0.5, 0.1126, 1.39, 0.12]], "relaxed_in": "r²SCAN+rVV10"}, "bulk_crystal": {"cell": {"a": 15.77, "b": 3.601, "c": 7.211, "beta": 104.14}, "sites": [["Mn", "4i", 0.3316, 0, 0.6649], ["Pt", "2a", 0, 0, 0], ["Se", "4i", 0.1641, 0, 0.0948], ["Se", "4i", 0.1696, 0, 0.5735], ["Se", "4i", 0.4939, 0, 0.7567]], "relaxed_in": "r²SCAN+rVV10", "starting_structure": "a calculated one from the Alexandria database"}}, "ground_state": {"method": "r²SCAN+rVV10", "program": "dft", "energy_above_hull_meV_per_atom": 21, "magnetic_order": "antiferromagnetic"}, "notes_on_the_results": {"notes": ["By an estimate from runs of rigid layers, the crystal would gain 0.6 meV/Å² by sliding its layers to another stacking.", "Where the edges lie is less sure than the gap, since other valleys may come close.", "In HSE06, by the DFT code, at the same positions and without spin–orbit coupling, the layer's gap is 0.64 eV. The crystal's gap in HSE06 is 0.28 eV.", "In the DFT code's r²SCAN+rVV10, the layer's gap is 0.38 eV with spin–orbit coupling and 0.53 eV without. The edges weren't searched for, so the gap with it may be narrower. The run with the coupling was started with the spins along the layer's normal.", "The cell given is the layer's magnetic one, with 2 times the area of its chemical cell.", "Another pattern of opposed spins may be lower in the crystal.", "The remaining notes are on the crystal's structure and ground state.", "Calculated moments can open a gap as narrow as this crystal's in one that is really a metal, as r²SCAN's do in TaSe₂, though a real gap may also be wider."]}, "run_times": {"this_property": ["r²SCAN+rVV10 single point, 11 runs (18 atoms, spin-polarised): from 22 s (18 k-points, cell with vacuum) to 55 s (126 k-points) on 16 vCPUs (AMD EPYC), summing to 7.5 min.", "r²SCAN+rVV10 relaxation in a fixed cell, 4 runs (18 atoms, 18 k-points, spin-polarised, cell with vacuum, 4 steps): 26 to 37 s each on 16 vCPUs (AMD EPYC), summing to 2.1 min.", "r²SCAN+rVV10 single point with band energies, 5 runs (18 atoms, spin-polarised): from 24 s (10 k-points, bands at 13 k-points) to 80 s (18 k-points, bands at 58 k-points, cell with vacuum) on 16 vCPUs (AMD EPYC), summing to 4.8 min.", "HSE06 single point with band energies (18 atoms, 5 k-points, bands at 5 k-points, spin-polarised, cell with vacuum): 1.9 min on 32 vCPUs (AMD EPYC).", "HSE06 single point with band energies, 3 runs (18 atoms, 24 k-points, spin-polarised): from 2.6 min (bands at 5 k-points) to 3.1 min (bands at 10 k-points) on 16 vCPUs (AMD EPYC), summing to 8.3 min.", "PBEsol+U single point, 12 runs (18 atoms, spin-polarised): from 15 s (12 k-points) to 50 s (4 k-points, cell with vacuum) on 4 vCPUs (AMD EPYC), summing to 6.1 min.", "PBEsol+U search for the lowest filling of the orbitals, 2 runs (18 atoms, spin-polarised, light settings): 38 s (4 k-points, cell with vacuum) and 47 s (12 k-points) on 4 vCPUs (AMD EPYC).", "HSE06 single point with band energies (18 atoms, 5 k-points, bands at 5 k-points, spin-polarised, cell with vacuum): 13 min on 32 vCPUs (AMD EPYC).", "HSE06 single point with band energies (18 atoms, 24 k-points, bands at 5 k-points, spin-polarised): 13 min on 16 vCPUs (AMD EPYC).", "r²SCAN+rVV10+SOC single point with band energies (18 atoms, 10 k-points, bands at 13 k-points): 8.7 min on 16 vCPUs (AMD EPYC).", "Together these used 20 vCPU-hours."]}}